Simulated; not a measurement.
{"material": "amorphous Zr₀.₉Al₀.₁O₁.₉₅ on GaN", "family": "amorphous insulators on GaN and silicon carbide", "design": {"channel": "GaN", "host": "Zr", "guest": "Al", "share": 0.1, "nitrogen": 0}, "what": "band alignment of amorphous Zr₀.₉Al₀.₁O₁.₉₅ on GaN(0001)", "method": "The line-up is the mean of 10 stacks in r²SCAN, and the insulator's edges are the median of 6 vibrating cells in dielectric-dependent PBE0. All were quenched with the learned potential PET-MAD. The channel's edges are HSE06's, with spin–orbit coupling. The code is our DFT code, but for the channel's lattice and spin–orbit shift and the permittivity, which are VASP's. The interfaces are abrupt, with no interlayer. A stack has a gap if r²SCAN gives it over 0.3 eV at its one k-point. The others are averaged in, and the barriers are unsound if they are the majority. The optical permittivity is from r²SCAN in VASP.", "check_against_measurements": {"summary": "Barriers for holes were compared with 18 photoemission values from three groups, mostly of simple oxides on GaN. A change of insulator within one group's values was 0.63 eV off, against 1.03 eV for predicting no change, but among the metal oxides alone it was hardly better than predicting no change. Barriers for electrons failed the same check (1.6 eV off, no better than no change), and oxynitrides, the interface's own dipole and the other properties are unchecked.", "properties": {"barrier for holes": {"bar": "missed, with an error in a change of 0.63 eV, where 0.5 was allowed and predicting no change gives 1.03", "least_change_taken_as_resolved": "0.65 eV"}}, "failed": {"barrier for electrons": "an error in a change of 1.63 eV, against a bar of 0.50 and 1.60 for predicting no change"}}, "known_limit": "Against 12 measured cases on GaN and SiC, ten of this method's conduction edges were within about 0.8 eV, as often high as low. MgO's was about 3 eV too low, and that of an oxide of Al and Ti 1.5 eV too high. So a change in the barrier for electrons between insulators was no better than predicting none.", "caveats": ["By our own rule, a cell is partly crystallised if its cations' strongest Bragg peak is over half a perfect crystal's. Glassy ones have 0.15 to 0.4 of it, and some lie between.", "The hybrid's gaps of these glasses can miss those of real films by about 2 eV either way. Silica's is 9.9 eV against a measured 8.9 (Afanas'ev and Stesmans, 2000), and MgO's barriers on GaN are 2.3 eV for holes and 0.1 for electrons, against a measured 1.2 and 2.8 (Supardan and colleagues, 2019)."], "against_photoemission": "This very pair wasn't compared. In the check's ZrO₂ on GaN, the insulator's conduction edge over the channel's valence edge is 0.32 eV below one group's measured value, and the barrier for holes is 0.75 eV above one group's measured value. This design may miss by another amount.", "percent_of_stacks_with_a_gap": 100.0, "channel_gap_ev": 3.154, "values": {"electron_barrier_ev": 1.457, "hole_barrier_ev": 1.034, "insulator_gap_ev": 5.645, "density_g_cm3": 5.057, "optical_permittivity": 4.309}, "standard_errors_of_sampling": {"electron_barrier_ev": 0.066, "hole_barrier_ev": 0.061, "insulator_gap_ev": 0.057, "density_g_cm3": 0.036, "optical_permittivity": 0.02}, "partly_crystallised_but_counted_with_the_rest": {"stacks": "0 of 10", "cells_of_the_glass": "0 of 6"}, "definitions": "The barrier for holes is the channel's valence edge less the insulator's, and that for electrons is the insulator's conduction edge less the channel's. By our own rule, the glass's valence edge passes over one filled level for every 20 anions, which in oxides usually puts it 0.2 to 0.7 eV under the highest, and with nitrogen can put it further. Its conduction edge passes over up to as many empty levels that are spread over fewer than ten atoms.", "run_times": ["r²SCAN and HSE06 on the channel's crystal in our DFT code (4 atoms): 11 s on 16 vCPUs (Intel Xeon).", "melt, quench and vibrations of the glass with PET-MAD, 6 runs (103 atoms): 2,084 to 2,220 s each on 4 vCPUs (AMD EPYC).", "r²SCAN relaxation of the glass in our DFT code, 6 runs (103 atoms): 127 to 911 s each on 16 vCPUs (AMD EPYC, Intel Xeon).", "levels of the glass in our DFT code, once with HSE06 and twice with dielectric-dependent PBE0, 6 runs (103 atoms): 203 to 425 s each on 16 vCPUs (AMD EPYC, Intel Xeon).", "melt and quench of the insulator on the channel with PET-MAD, 10 runs (286 atoms): 629 to 1,552 s each on 16 vCPUs (AMD EPYC, Intel Xeon).", "r²SCAN relaxation of the stack in our DFT code, 10 runs (376 atoms): 419 to 1,064 s each on 16 vCPUs (AMD EPYC, Intel Xeon)."]}